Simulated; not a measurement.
{"formula": "Ca4Mg3Zn", "space_group": "P4/mmm", "property": "electric field gradients and quadrupole couplings", "method": {"name": "r²SCAN", "program": "dft", "known_error": "In our tests on 74 crystals, 83 quadrupole couplings of various elements lay typically 10% from the measured ones, and within 25% four times in five, though small ones can be far off."}, "notes": ["The gradients are for atoms at rest. Vzz is the tensor's principal value of largest size. A coupling is the size of eQVzz/h, for the isotope's tabulated quadrupole moment Q (Stone, IAEA, INDC(NDS)-0833, 2021). A site's number counts its element's sites in the structure's order."], "caution": "Some of these results are doubtful; see the notes after them.", "values": {"sites": {"Ca1": {"Vzz_1e21_V_per_m2": -0.23, "asymmetry": 0.0, "isotope": "43Ca", "quadrupole_coupling_size_MHz": 0.224, "highest_NQR_line_MHz": 0.048}, "Ca2": {"Vzz_1e21_V_per_m2": 0.33, "asymmetry": 0.0, "isotope": "43Ca", "quadrupole_coupling_size_MHz": 0.323, "highest_NQR_line_MHz": 0.069}, "Mg1": {"Vzz_1e21_V_per_m2": -0.09, "asymmetry": 0.0, "isotope": "25Mg", "quadrupole_coupling_size_MHz": 0.425, "highest_NQR_line_MHz": 0.128}, "Mg2": {"Vzz_1e21_V_per_m2": -0.03}, "Zn": {"Vzz_1e21_V_per_m2": -0.11, "asymmetry": 0.0, "Vzz_axis": "along c", "isotope": "67Zn", "quadrupole_coupling_size_MHz": 0.313, "highest_NQR_line_MHz": 0.094}}}, "structure": {"cell": {"a": 3.817, "c": 16.18}, "sites": [["Ca", "2g", 0, 0, 0.1303], ["Ca", "2g", 0, 0, 0.3923], ["Mg", "1c", 0.5, 0.5, 0], ["Mg", "2h", 0.5, 0.5, 0.2601], ["Zn", "1d", 0.5, 0.5, 0.5]], "relaxed_in": "r²SCAN", "starting_structure": "a calculated one from the Alexandria database"}, "ground_state": {"method": "r²SCAN", "program": "dft", "energy_above_hull_meV_per_atom": 26, "magnetic_order": "none"}, "notes_on_the_results": {"notes": ["At Zn, a coarser mesh of k-points changes the gradient by 22%.", "At Ca1, Ca2, Mg1 and Mg2, a coarser mesh of k-points may change the gradient by up to a quarter, or by 0.04 × 10²¹ V/m² where it is small.", "At Mg2 the asymmetry comes out as 0.00, and 25Mg's coupling and highest NQR line as 0.163 and 0.049 MHz. Only Vzz is given as a value, and it shows only that the gradient is near zero, since in a metal so small a one may be mostly the k-mesh's noise."]}, "run_times": {"this_property": ["r²SCAN single point with electric field gradients (8 atoms, 1,734 k-points): 12 s on 16 vCPUs (AMD EPYC).", "r²SCAN single point with electric field gradients (8 atoms, 864 k-points): 23 s on 4 vCPUs (AMD EPYC).", "Together these used 4.7 vCPU-minutes."]}}